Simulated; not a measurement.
{"material": "amorphous SiO₂/largely crystalline HfO₂ with an oxide layer of 75% La and 25% Dy", "family": "dipole layers between amorphous silica and largely crystalline hafnia", "design": {"dopant": "La", "codopant": "Dy", "share": 25}, "added_cations_1e14_per_cm2": {"Dy": 1.81, "La": 5.44}, "method": "Learned potentials made this structure. NEP89 quenched the two films, and PET-MAD relaxed them, and then, with every mass set to 25 u, melted the middle of the stack at 5000 K, held it at 3200 K for 4.5 ps, cooled it to 1400 K in 9 ps and then to 100 K, and relaxed it. r²SCAN in our DFT code at 500 eV (PAW, Γ point, dipole correction) then relaxed it for up to 12 steps, towards 0.12 eV/Å. Atoms tagged 0 stayed where the potentials put them, and those tagged 2 moved as one body. The undoped stacks' and crystalline oxides' values were calculated beforehand in our DFT code, with the same PAW files. A threshold shift is the vacuum step of a blank, which is the same stack with a layer of HfO₂, less this stack's. The learned potential is poor for open 4f shells, so it melted Y in place of Dy, and only the DFT relaxation tells the two apart. There Dy is trivalent, with its 4f electrons held in the core, so their levels are left out of the gap.", "check_against_measurements": "This method missed its check: for six elements, differences between mean shifts were 0.32 V off, where 0.25 was allowed and predicting no change gives 0.44. That supports a large change's direction, and not its size. The other quantities are unchecked. Measured with Dy alone, in other stacks: about −0.25 V from a 1 nm cap, of which an unknown share reached the interface (Van Elshocht et al., Journal of Vacuum Science and Technology B 27, 209, 2009).", "limits": "There is no silicon channel, gate metal or fixed charge, and the layer was put at the interface by hand. The potentials have no explicit long-range electrostatics. PET-MAD's energies favour large dipoles more than r²SCAN's do, so it probably exaggerates differences between layers. The slab's free faces can set its gap. The melt's height is fixed by an assumed volume for each oxide, which the added thickness mostly repeats.", "note": "This is one small glass. Its step scatters from glass to glass by 0.6 to 1.2 V, depending on the layer, so only the mean of many is a prediction. A state's shares are as our DFT code divides it among the atoms, and another division would give other shares.", "caution": "Some of these results are doubtful; see the notes after them.", "zero_of_the_shifts": "The blank only adds HfO₂ to HfO₂, which should shift nothing, yet its vacuum step lies 0.26 ± 0.05 V from that of the stack with no layer, for an unknown cause. So the zero of these shifts is unsure by about that much, and those from the blank were mostly more negative than the measured ones.", "threshold_shift_of_all_cells_V": {"mean": -0.62, "standard_error": 0.06, "cells": 127, "mean_from_the_stack_with_no_layer": -0.359}, "r2SCAN": {"vacuum_step_hafnia_less_silica_eV": -0.909, "slab_gap_eV": 4.476, "highest_filled_state_shares": {"O": 0.95, "Si": 0.0, "Hf": 0.04, "La": 0.0, "Dy": 0.0}, "lowest_empty_state_shares": {"O": 0.44, "Si": 0.02, "Hf": 0.16, "La": 0.36, "Dy": 0.02}, "threshold_shift_V": -0.194, "largest_force_left_eV_per_angstrom": 0.11, "dopants": {"Dy": {"effective_coordination_number": 6.25, "oxygen_bond_angstrom": 2.286, "share_of_its_oxygens_on_Si": 0.38, "share_of_its_oxygens_on_Hf": 0.69}, "La": {"effective_coordination_number": 5.52, "oxygen_bond_angstrom": 2.429, "share_of_its_oxygens_on_Si": 0.64, "share_of_its_oxygens_on_Hf": 0.54}}, "Si_O_Si_bridges": 39, "oxygens_on_one_Si": 18, "O_O_bonds": 0}, "structure_from_the_learned_potentials": {"cell_angstrom": [10.5, 10.5, 29.0], "elements": "O Si O Si O O Si Si O Si O Si O O O O Si O O O O Si Si O O O Si O O O O O Si O O O O Si O O O O Si O O Si Si Si O O O Si O O Si O O O O O O Si Si O O O O O Si Si Si Si O O O O O Hf O Hf O Hf O O O O Hf O O O Hf O O O Hf Hf O O O O O Hf O O O Hf O O O O O Hf Hf Hf Hf Hf Hf O O Hf O O O O Hf Hf O Hf O O Hf O Hf O O O O Hf Hf Hf O O O O La Dy La O O O O O La La O O La La O Dy O O O O", "tags": "11000111100000111010100001100110101010001001010000001100100111111111110012121112111122121221121111122122122212211212212221221212222211112212121111111111111111111111", "positions_angstrom": [[3.907, 8.49, 18.083], [7.549, 3.674, 10.688], [5.775, 4.204, 5.473], [0.482, 7.724, 6.116], [7.397, 4.171, 7.483], [2.713, 3.646, 9.871], [5.497, 10.17, 11.004], [1.624, 7.18, 16.077], [7.227, 8.72, 16.631], [7.151, 4.893, 6.036], [1.87, 5.605, 8.351], [2.647, 4.184, 8.362], [4.549, 8.046, 6.374], [10.038, 4.964, 7.348], [7.016, 2.6, 9.583], [5.291, 6.521, 10.841], [6.427, 6.461, 9.706], [0.224, 9.252, 5.572], [7.572, 7.638, 9.652], [6.677, 8.81, 7.487], [3.173, 3.359, 12.419], [1.114, 0.074, 6.024], [10.056, 5.0, 5.716], [2.691, 8.866, 8.277], [0.391, 0.531, 7.393], [0.965, 4.467, 11.769], [2.054, 3.318, 11.315], [0.072, 7.45, 7.692], [1.223, 1.496, 5.243], [10.251, 5.935, 9.911], [2.264, 10.419, 16.164], [8.544, 4.627, 5.212], [2.817, 9.285, 9.84], [0.797, 4.043, 5.236], [1.283, 1.893, 11.307], [3.434, 2.932, 5.527], [6.73, 10.014, 9.912], [5.918, 7.465, 7.005], [4.088, 4.281, 7.626], [10.306, 6.548, 5.234], [3.038, 7.774, 15.553], [8.363, 1.619, 7.578], [0.286, 5.98, 8.372], [9.182, 3.687, 10.784], [2.669, 10.062, 6.078], [7.173, 8.256, 15.058], [9.507, 0.617, 8.2], [7.537, 9.067, 8.833], [5.611, 6.534, 8.297], [2.092, 7.518, 6.064], [8.942, 9.605, 8.305], [4.738, 3.371, 6.43], [7.041, 3.323, 12.161], [9.897, 1.113, 9.682], [7.131, 2.637, 7.967], [1.788, 3.089, 7.49], [7.195, 5.12, 10.075], [5.706, 2.26, 7.2], [6.842, 6.506, 6.068], [5.139, 8.832, 11.953], [4.091, 10.285, 10.131], [0.415, 0.617, 10.85], [4.27, 7.43, 11.677], [7.743, 9.47, 14.081], [10.14, 10.366, 15.141], [3.021, 7.943, 10.75], [5.855, 0.774, 12.104], [1.421, 9.962, 10.3], [1.215, 0.183, 14.893], [10.014, 5.008, 11.256], [1.808, 2.898, 5.852], [3.081, 8.616, 6.712], [2.052, 8.174, 19.763], [2.193, 9.192, 23.784], [7.309, 3.258, 18.069], [5.693, 9.189, 23.78], [9.231, 8.012, 19.194], [0.449, 6.896, 19.612], [0.58, 0.358, 18.169], [3.944, 2.792, 23.346], [4.094, 3.175, 17.926], [3.954, 1.818, 19.679], [9.183, 4.692, 16.081], [4.11, 5.716, 18.097], [3.946, 4.262, 21.955], [7.446, 4.26, 21.964], [5.708, 4.385, 18.593], [2.202, 6.748, 23.728], [5.896, 8.142, 19.615], [0.443, 4.264, 21.968], [7.443, 2.787, 23.351], [3.832, 0.657, 17.979], [5.67, 0.454, 20.046], [9.193, 6.748, 23.736], [3.972, 7.122, 19.599], [0.455, 1.626, 19.687], [7.509, 0.516, 18.05], [9.479, 2.888, 19.192], [2.288, 5.666, 20.032], [2.197, 3.94, 23.776], [7.448, 1.535, 21.765], [3.241, 1.955, 16.269], [3.952, 6.79, 21.77], [0.436, 1.538, 21.77], [1.656, 1.736, 14.637], [5.696, 5.379, 22.252], [0.441, 9.51, 21.97], [7.446, 6.788, 21.773], [2.124, 2.917, 19.626], [3.942, 9.51, 21.964], [9.192, 3.939, 23.784], [8.966, 4.541, 18.084], [2.32, 4.492, 18.215], [3.945, 8.041, 23.357], [2.276, 9.662, 18.295], [0.443, 8.043, 23.364], [9.194, 5.38, 22.26], [2.306, 0.354, 20.098], [5.695, 1.496, 23.716], [7.444, 8.04, 23.36], [3.942, 1.535, 21.764], [9.188, 0.52, 20.177], [7.446, 9.507, 21.966], [5.695, 6.746, 23.73], [8.197, 4.961, 14.314], [0.442, 2.792, 23.354], [5.671, 2.958, 19.986], [5.694, 0.124, 22.247], [0.446, 6.79, 21.778], [9.192, 9.191, 23.788], [2.192, 0.127, 22.253], [5.691, 3.938, 23.777], [7.526, 7.005, 19.72], [8.204, 7.036, 14.677], [3.618, 3.701, 15.186], [9.126, 5.6, 20.122], [2.192, 1.5, 23.721], [9.192, 0.127, 22.254], [7.527, 1.746, 19.58], [2.197, 5.38, 22.254], [6.269, 4.75, 14.578], [9.19, 1.497, 23.727], [2.111, 5.622, 16.345], [5.689, 5.667, 20.169], [4.003, 9.426, 14.255], [4.306, 5.956, 15.083], [9.274, 9.663, 17.385], [1.031, 8.038, 17.374], [4.627, 1.082, 15.07], [9.326, 5.777, 12.521], [9.161, 3.156, 13.975], [1.547, 3.06, 16.956], [8.307, 1.217, 13.15], [9.978, 8.33, 13.403], [9.948, 0.047, 12.03], [0.393, 5.358, 18.294], [5.031, 2.822, 13.434], [0.913, 3.947, 14.895], [7.312, 5.796, 18.126], [5.715, 9.746, 18.137], [5.637, 7.808, 14.842], [1.681, 9.663, 13.708], [0.54, 7.045, 14.888], [3.814, 6.784, 13.052]]}, "structure_after_r2SCAN": {"cell_angstrom": [10.5, 10.5, 29.0], "elements": "O Si O Si O O Si Si O Si O Si O O O O Si O O O O Si Si O O O Si O O O O O Si O O O O Si O O O O Si O O Si Si Si O O O Si O O Si O O O O O O Si Si O O O O O Si Si Si Si O O O O O Hf O Hf O Hf O O O O Hf O O O Hf O O O Hf Hf O O O O O Hf O O O Hf O O O O O Hf Hf Hf Hf Hf Hf O O Hf O O O O Hf Hf O Hf O O Hf O Hf O O O O Hf Hf Hf O O O O La Dy La O O O O O La La O O La La O Dy O O O O", "tags": "11000111100000111010100001100110101010001001010000001100100111111111110012121112111122121221121111122122122212211212212221221212222211112212121111111111111111111111", "positions_angstrom": [[4.584, 8.95, 17.792], [7.72, 3.676, 10.638], [5.775, 4.204, 5.473], [0.482, 7.724, 6.116], [7.397, 4.171, 7.483], [2.84, 3.673, 9.857], [5.497, 10.262, 10.896], [2.164, 7.619, 15.89], [7.876, 8.995, 16.667], [7.151, 4.893, 6.036], [1.87, 5.605, 8.351], [2.647, 4.184, 8.362], [4.549, 8.046, 6.374], [10.038, 4.964, 7.348], [7.086, 2.62, 9.578], [5.261, 6.491, 10.806], [6.427, 6.445, 9.707], [0.224, 9.252, 5.572], [7.545, 7.645, 9.652], [6.677, 8.81, 7.487], [3.186, 3.602, 12.461], [1.114, 0.074, 6.024], [10.056, 5.0, 5.716], [2.691, 8.866, 8.277], [0.391, 0.531, 7.393], [1.08, 4.646, 11.664], [2.143, 3.451, 11.295], [0.072, 7.45, 7.692], [1.223, 1.496, 5.243], [10.253, 6.084, 9.881], [2.874, 10.784, 15.922], [8.544, 4.627, 5.212], [2.846, 9.309, 9.825], [0.797, 4.043, 5.236], [1.369, 2.035, 11.25], [3.434, 2.932, 5.527], [6.774, 10.098, 9.864], [5.918, 7.465, 7.005], [4.088, 4.281, 7.626], [10.306, 6.548, 5.234], [3.55, 8.236, 15.383], [8.363, 1.619, 7.578], [0.286, 5.98, 8.372], [9.341, 3.808, 10.668], [2.669, 10.062, 6.078], [7.69, 8.592, 15.093], [9.507, 0.617, 8.2], [7.537, 9.067, 8.833], [5.611, 6.534, 8.297], [2.092, 7.518, 6.064], [8.942, 9.605, 8.305], [4.738, 3.371, 6.43], [7.357, 3.216, 12.124], [9.948, 1.166, 9.649], [7.131, 2.637, 7.967], [1.788, 3.089, 7.49], [7.206, 5.118, 10.132], [5.706, 2.26, 7.2], [6.842, 6.506, 6.068], [5.295, 8.866, 11.805], [4.134, 10.292, 9.978], [0.516, 0.752, 10.797], [4.358, 7.495, 11.672], [8.207, 9.844, 14.157], [10.693, 10.761, 14.993], [3.058, 8.012, 10.804], [5.587, 0.873, 12.034], [1.474, 10.041, 10.29], [1.769, 0.558, 14.699], [10.108, 5.144, 11.203], [1.808, 2.898, 5.852], [3.081, 8.616, 6.712], [2.781, 8.662, 19.541], [2.91, 9.704, 23.454], [8.024, 3.74, 17.758], [6.41, 9.702, 23.45], [9.924, 8.53, 19.004], [1.153, 7.419, 19.303], [1.3, 0.839, 17.886], [4.661, 3.304, 23.016], [4.76, 3.628, 17.649], [4.664, 2.314, 19.38], [9.925, 5.153, 15.901], [4.833, 6.192, 17.679], [4.663, 4.774, 21.625], [8.162, 4.772, 21.634], [6.414, 4.851, 18.249], [2.919, 7.261, 23.398], [6.563, 8.644, 19.367], [1.16, 4.776, 21.637], [8.159, 3.3, 23.02], [4.48, 1.103, 17.713], [6.375, 0.951, 19.738], [9.91, 7.26, 23.405], [4.69, 7.581, 19.28], [1.185, 2.154, 19.36], [8.127, 1.064, 17.683], [10.146, 3.376, 18.974], [3.05, 6.16, 19.705], [2.914, 4.452, 23.446], [8.164, 2.047, 21.434], [3.76, 2.355, 16.095], [4.668, 7.302, 21.44], [1.152, 2.05, 21.439], [2.14, 2.131, 14.538], [6.413, 5.891, 21.922], [1.158, 10.022, 21.64], [8.163, 7.3, 21.443], [2.852, 3.419, 19.412], [4.659, 10.022, 21.633], [9.908, 4.451, 23.454], [9.679, 5.028, 17.872], [2.999, 4.952, 17.955], [4.662, 8.553, 23.026], [2.953, 10.104, 18.064], [1.16, 8.555, 23.033], [9.91, 5.892, 21.93], [3.006, 0.851, 19.801], [6.411, 2.008, 23.386], [8.16, 8.552, 23.03], [4.659, 2.047, 21.434], [9.886, 0.985, 19.802], [8.162, 10.019, 21.635], [6.412, 7.258, 23.399], [8.674, 5.33, 14.307], [1.159, 3.304, 23.024], [6.386, 3.456, 19.665], [6.411, 0.636, 21.917], [1.162, 7.303, 21.448], [9.908, 9.703, 23.458], [2.909, 0.639, 21.922], [6.408, 4.45, 23.446], [8.198, 7.508, 19.382], [8.684, 7.389, 14.612], [4.064, 4.107, 15.031], [9.793, 6.108, 19.807], [2.908, 2.012, 23.39], [9.908, 0.639, 21.923], [8.225, 2.25, 19.255], [2.913, 5.892, 21.924], [6.757, 5.058, 14.552], [9.906, 2.009, 23.397], [2.672, 6.06, 16.117], [6.371, 6.15, 19.82], [4.567, 9.869, 14.057], [4.833, 6.358, 15.128], [9.908, 10.189, 17.292], [1.632, 8.431, 17.246], [5.181, 1.547, 14.873], [9.478, 5.977, 12.435], [9.665, 3.553, 13.902], [2.118, 3.468, 16.848], [8.788, 1.572, 13.441], [10.403, 8.692, 13.307], [10.104, 0.256, 12.037], [1.098, 5.81, 18.102], [5.263, 3.201, 13.215], [1.537, 4.385, 14.627], [8.01, 6.262, 17.816], [6.363, 10.228, 17.878], [6.142, 8.217, 14.862], [2.195, 10.089, 13.476], [1.019, 7.495, 14.77], [4.066, 6.865, 13.09]]}, "notes_on_the_results": {"known_limit": "Where our DFT code holds a lanthanide's 4f shell in the core, it uses pslibrary's PAW files with an added f projector. That projector was set by agreement with VASP, so a repeat in VASP isn't wholly independent. "}, "run_times": ["melt and quench of 2 cells with the learned potential PET-MAD, 64 runs (164 atoms): 2,838 to 6,521 s each on 4 vCPUs (AMD EPYC, Intel Xeon).", "r²SCAN relaxation in our DFT code, 127 runs (164 atoms): 148 to 838 s each on 16 vCPUs (AMD EPYC, Intel Xeon).", "HSE06 single point in our DFT code, 4 runs (164 atoms): 502 to 893 s each on 16 vCPUs (AMD EPYC, Intel Xeon)."]}